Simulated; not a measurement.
{"formula": "Sr2Rh2Al", "space_group": "C2/c", "property": "plasma frequency and Fermi velocity", "method": {"name": "r²SCAN", "program": "The DFT code and BoltzTraP2 26.3.1", "known_error": "In our tests on 28 metals, its plasma frequencies missed the measured ones by 13% in the median and were mostly too high, most of all in the magnets Fe and FeSn, at 1.7 and 2.6 times the measured."}, "notes": ["BoltzTraP2 interpolated the bands from 262 irreducible k-points. The sums over the Fermi surface are at 300 K, without spin–orbit coupling. The plasma frequency is Drude's, unscreened. All electrons are taken to have one mean free path λ, which isn't calculated. Correlations that make electrons heavier are left out."], "structure": {"cell": {"a": 10.358, "b": 6.036, "c": 7.563, "beta": 101.68}, "sites": [["Sr", "8f", 0.1487, 0.1281, 0.1443], ["Rh", "8f", 0.1298, 0.3648, 0.5095], ["Al", "4e", 0, 0.5751, 0.25]], "relaxed_in": "r²SCAN", "starting_structure": "a calculated one, made by putting other elements into a structure from the Materials Project or the Crystallography Open Database and relaxing it with the learned potential PET-OMat"}, "values": {"plasma_frequency_eV": 3.17, "rms_fermi_velocity_1e5_m_per_s": 4.74, "resistivity_times_mean_free_path_1e-16_ohm_m2": 24.5, "lowest_plasma_frequency_eV": 2.95, "highest_plasma_frequency_eV": 3.53, "resistivity_times_mean_free_path_along_best_axis_1e-16_ohm_m2": 20.6, "resistivity_times_mean_free_path_along_worst_axis_1e-16_ohm_m2": 28.6}, "ground_state": {"method": "r²SCAN", "program": "dft", "energy_above_hull_meV_per_atom": 51, "magnetic_order": "none"}, "notes_on_the_results": {"notes": ["The plasma frequency is 3.53 eV at 3° from [10−1], 2.99 along b and 2.95 at 21° from [101], with a root mean square of 3.17. On their own k-mesh, these sums have 0.39 states per eV and atom at the Fermi level.", "The resistivity times λ is 20.6 × 10⁻¹⁶ Ω m² at 5° from [10−1], 25.8 along b and 28.6 at 13° from [101], with a harmonic mean of 24.5."]}, "run_times": {"this_property": ["r²SCAN single point with band energies, 3 runs (10 atoms, 192 k-points): from 11 s (bands at 105 k-points) to 22 s (bands at 320 k-points) on 16 vCPUs (AMD EPYC), summing to 52 s.", "BoltzTraP2, band interpolation and Boltzmann transport, 2 runs (10 atoms, 5 bands): 3 s (105 irreducible k-points) and 3 s (262 irreducible k-points) on 4 vCPUs (AMD EPYC).", "Together these used 14 vCPU-minutes."]}}